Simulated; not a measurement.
{"formula": "CuMnO2", "space_group": "C2/m", "property": "the elastic constants, and the bulk, shear and Young's moduli", "method": {"name": "small strains, starting from the crystal as relaxed in vdW-DF2", "program": "VASP 6.6.1", "run_in": "vdW-DF2", "as_run": ["VASP strained the relaxed crystal, in vdW-DF2."], "by_quantity": ["bulk modulus: vdW-DF2, Hill's mean"], "in_general": "The cell is strained slightly along each independent direction, its atoms are relaxed, and the elastic constants are read from the stresses, in the ground state's own method and magnetic order. The moduli are Hill's means for a dense polycrystal at 0 K. They say how a perfect crystal gives at first, and nothing of when it yields or breaks. Our DFT code, VASP or ABINIT gives the forces and stresses, and our own scripts fit the constants to them. Outside our DFT code they also relax the atoms, and they correct VASP's stress for its cutoff."}, "notes": ["VASP strained the relaxed crystal, in vdW-DF2."], "caution": "Some of these results are doubtful; see the notes after them.", "values": {"bulk_modulus_in_GPa": 93, "shear_modulus_in_GPa": 39, "Young's_modulus_in_GPa": 103}, "structure": {"cell": {"a": 5.877, "b": 2.942, "c": 6.024, "beta": 104.1}, "sites": [["Cu", "2a", 0, 0, 0], ["Mn", "2d", 0, 0.5, 0.5], ["O", "4i", 0.0873, 0, 0.3215]], "relaxed_in": "vdW-DF2", "starting_structure": "a calculated one from the Materials Project"}, "notes_on_the_results": {"notes": ["Elastic constants in GPa (atoms relaxed under strains of about 1%, x along a and y in the plane of a and b, averaged over magnetic domains): C₁₁ = 84.5, C₁₂ = 45.9, C₁₃ = 53.6, C₂₂ = 227, C₂₃ = 89.2, C₃₃ = 300, C₄₄ = 31.0, C₅₅ = 19.4, C₆₆ = 36.0, C₁₅ = −3.1, C₂₅ = −4.4, C₃₅ = −7.6, C₄₆ = −4.3.", "A polycrystal, by Hill's mean: bulk modulus 92.8 GPa, shear modulus 39.2 GPa, Young's modulus 103 GPa, Poisson's ratio 0.31. The crystal is so anisotropic that the mean is only a rough guide, since Reuss's and Voigt's bounds put the bulk modulus between 75.8 and 110 GPa and the shear modulus between 33.0 and 45.5 GPa."]}, "run_times": {"this_calculation": ["The learned potential PET-OMat, finite-difference Hessian to precondition DFT's relaxation, 13 runs (8 atoms): 9 to 10 s each on 4 vCPUs (AMD EPYC), summing to 2.1 min.", "VASP, vdW-DF2 relaxation in a fixed cell for the elastic constants, 13 runs (8 atoms, 594 k-points, spin-polarised): from 8.2 min (2 steps) to 23 min (3 steps) on 16 vCPUs, summing to 3.4 h.", "Together these used 55 vCPU-hours."]}}